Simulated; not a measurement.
{"material": "amorphous Hf₇₂Al₁₇Zr₁₁ oxide", "family": "amorphous high-κ oxides", "design": {"base": "Hf", "second": "Zr", "second_percent": 11, "third": "Al", "third_percent": 17, "fourth": null, "fourth_percent": 0, "nitrogen": 0}, "nominal_atomic_percent": {"Al": 5.83, "Hf": 24.7, "O": 65.69, "Zr": 3.77}, "method": "One cell of this glass, which learned potentials quenched from the melt and DFT then relaxed. One cell's values scatter about the glass's. Springs kept the hot anions from pairing. So fast a quench leaves more disorder than a real glass has, and the composition may really crystallise or unmix. VASP then calculated the cells in r²SCAN+rVV10 at one k-point, without spin. A cell counts as relaxed if no force is over 0.15 eV/Å. A learned potential proposes how the ions follow a strain or a field, and directions in which it slides are pinned. That can leave one cell's modulus a fifth too high. The moduli are Voigt's averages, an upper bound. Neighbours are counted within 1.32 times the cation's usual distance to its three nearest anions, and their means are over the cations. The mean bond length averages each kind of bond's median. The formation energy is from the elements' crystals and molecules, whose runs had their own cutoff and k-meshes, with no correction. The electrons' responses are plain r²SCAN's. The spectrum is of independent electrons on a finer mesh, with the empty bands raised by HSE06's shift. Tauc's line is fitted where α is 30,000 to 200,000 per cm, and no gap is given where it ends well below the cells' lowest transitions. The index is at 633 nm, from ε∞ in a finite field, with that spectrum's dispersion.", "check_against_measurements": {"summary": "Against measurements on dense films and bulk glasses of oxides and oxynitrides, this method's mean error, and its root-mean-square error in a change, were: density 1% low and 5% (45 cases); Young's modulus 18% low and 21% (29 cases); index 1% high and 3% (34 cases); dielectric constant κ 3% low and 37% (76 cases); Tauc gap 13% low and 23% (31 cases, and 1 with no value). Over amorphous materials of all sorts, they were 1% high and 2% for 50 bond lengths, and 1% high and 13% for 53 coordination numbers. No formation energy or thermal conductivity was compared.", "properties": {"density": {"bar": "met", "least_change_taken_as_resolved": "12%"}, "Young's modulus": {"bar": "missed, with an error in a change of 21% (23% among films), against a bar of 11% and 64% for predicting no change", "least_change_taken_as_resolved": "26%"}, "refractive index": {"bar": "missed, with an error in a change of 4.1% among films, against a bar of 3.5% and 19% for predicting no change", "least_change_taken_as_resolved": "7%"}, "dielectric constant κ": {"bar": "missed, with an error in a change of 37% (45% among films), against a bar of 15% and 90% for predicting no change", "least_change_taken_as_resolved": "57%"}, "Tauc gap": {"bar": "missed, with an error in a change of 23%, against a bar of 9% and 39% for predicting no change", "least_change_taken_as_resolved": "26%"}, "mean bond length": {"bar": "missed, with an error in a change of 2.7% among films, against a bar of 2% and 22% for predicting no change", "least_change_taken_as_resolved": "4%"}, "mean coordination number": {"bar": "missed, with an error in a change of 13% (15% among films), against a bar of 10% and 69% for predicting no change", "least_change_taken_as_resolved": "17%"}}}, "atoms_in_the_cell": {"Al": 6, "Hf": 25, "O": 67, "Zr": 4}, "density_g_per_cm3": 8.3, "youngs_modulus_gpa": 169.128, "mean_coordination": 6.2, "mean_bond_length_angstrom": 2.078, "formation_energy_ev_per_atom": -3.649, "bulk_modulus_gpa": 156.692, "shear_modulus_gpa": 64.058, "failures": [], "structure_from_the_learned_potential": {"cubic_cell_side_angstrom": 10.679, "positions_angstrom": {"Al": [[8.505, 7.962, 5.781], [2.572, 9.445, 5.64], [6.644, 0.878, 9.293], [10.652, 8.547, 7.224], [4.947, 8.895, 3.284], [6.809, 4.489, 0.265]], "Hf": [[7.211, 10.539, 1.417], [4.68, 3.386, 7.277], [10.399, 5.057, 2.402], [10.08, 8.884, 3.508], [4.352, 2.146, 1.373], [10.292, 1.796, 2.767], [0.511, 1.002, 5.775], [1.404, 1.953, 0.183], [10.14, 10.09, 10.399], [3.37, 6.423, 6.882], [2.498, 9.778, 1.432], [5.011, 6.062, 2.122], [8.188, 5.672, 7.844], [3.507, 4.624, 9.971], [9.14, 3.065, 10.213], [8.334, 7.369, 1.182], [2.137, 6.888, 3.301], [5.324, 9.307, 6.732], [2.556, 3.822, 4.506], [5.162, 7.975, 9.918], [7.275, 3.084, 3.146], [0.439, 6.718, 10.216], [7.699, 0.224, 4.73], [4.201, 0.949, 4.369], [7.959, 8.879, 8.653]], "O": [[9.825, 9.736, 8.401], [3.748, 7.864, 2.322], [7.891, 6.316, 5.763], [9.269, 7.986, 10.188], [5.882, 0.343, 5.616], [7.804, 3.303, 1.094], [0.828, 2.485, 4.301], [9.118, 7.539, 7.493], [1.946, 4.945, 6.505], [4.366, 6.395, 0.149], [5.192, 7.319, 6.196], [9.77, 1.348, 0.48], [1.804, 5.438, 9.374], [3.594, 9.182, 10.432], [1.212, 7.81, 8.303], [3.143, 0.887, 0.45], [9.066, 9.402, 1.678], [2.768, 3.37, 0.69], [6.849, 7.154, 8.863], [6.86, 5.997, 1.122], [6.366, 9.954, 3.094], [7.63, 4.433, 9.428], [3.449, 3.002, 8.786], [10.03, 5.613, 8.766], [5.815, 7.263, 3.552], [9.542, 5.674, 0.62], [5.989, 1.1, 0.276], [6.005, 1.966, 7.946], [9.015, 0.968, 6.187], [3.473, 5.296, 3.165], [0.338, 3.109, 9.543], [4.242, 4.943, 5.647], [5.669, 1.841, 2.922], [3.738, 2.476, 5.713], [6.148, 4.722, 3.386], [3.959, 7.935, 8.252], [7.997, 10.363, 10.114], [0.312, 3.296, 1.516], [1.106, 9.84, 6.701], [1.055, 5.268, 3.936], [7.286, 2.401, 5.009], [3.954, 10.441, 2.62], [8.232, 1.13, 2.826], [2.462, 7.611, 5.348], [4.261, 9.394, 4.864], [6.543, 8.593, 0.735], [1.007, 8.717, 0.126], [1.174, 0.304, 9.564], [10.189, 0.149, 4.068], [4.43, 5.251, 8.225], [6.616, 4.363, 6.807], [3.496, 10.126, 7.176], [1.006, 0.541, 1.74], [9.442, 6.965, 2.846], [2.289, 0.319, 4.832], [7.42, 9.169, 6.659], [9.227, 3.646, 3.338], [8.215, 8.97, 4.344], [8.241, 1.856, 8.932], [0.879, 2.375, 7.051], [5.177, 3.979, 0.649], [1.236, 6.288, 1.48], [1.351, 8.748, 2.965], [9.268, 3.996, 7.106], [6.007, 9.856, 8.698], [3.295, 2.482, 3.167], [10.283, 8.171, 5.452]], "Zr": [[6.06, 5.814, 5.14], [0.622, 4.196, 7.816], [7.867, 2.567, 6.958], [2.365, 9.467, 8.766]]}}, "structure_relaxed_by_dft": {"cubic_cell_side_angstrom": 10.664, "positions_angstrom": {"Al": [[8.496, 7.944, 5.761], [2.575, 9.426, 5.625], [6.655, 0.889, 9.285], [10.635, 8.538, 7.217], [4.941, 8.879, 3.272], [6.788, 4.48, 0.262]], "Hf": [[7.196, 10.545, 1.428], [4.669, 3.367, 7.268], [10.377, 5.049, 2.405], [10.061, 8.878, 3.487], [4.342, 2.147, 1.364], [10.273, 1.793, 2.751], [0.517, 0.991, 5.756], [1.401, 1.954, 0.171], [10.118, 10.084, 10.392], [3.369, 6.405, 6.884], [2.486, 9.76, 1.426], [5.003, 6.054, 2.121], [8.165, 5.671, 7.837], [3.5, 4.625, 9.96], [9.143, 3.108, 10.216], [8.31, 7.358, 1.175], [2.137, 6.87, 3.295], [5.319, 9.285, 6.717], [2.556, 3.808, 4.494], [5.148, 7.975, 9.908], [7.263, 3.07, 3.142], [0.437, 6.711, 10.202], [7.685, 0.21, 4.735], [4.207, 0.942, 4.357], [7.949, 8.87, 8.638]], "O": [[9.813, 9.726, 8.392], [3.742, 7.845, 2.313], [7.886, 6.299, 5.758], [9.255, 7.976, 10.175], [5.874, 0.344, 5.615], [7.784, 3.302, 1.098], [0.834, 2.472, 4.283], [9.108, 7.531, 7.483], [1.947, 4.939, 6.486], [4.347, 6.393, 0.149], [5.196, 7.294, 6.2], [9.744, 1.36, 0.479], [1.805, 5.445, 9.344], [3.588, 9.181, 10.41], [1.2, 7.796, 8.303], [3.131, 0.884, 0.455], [9.04, 9.393, 1.677], [2.756, 3.372, 0.691], [6.841, 7.144, 8.861], [6.843, 5.99, 1.114], [6.352, 9.95, 3.105], [7.604, 4.431, 9.412], [3.429, 2.986, 8.774], [9.995, 5.589, 8.778], [5.799, 7.255, 3.553], [9.514, 5.651, 0.621], [5.977, 1.113, 0.275], [6.0, 1.956, 7.938], [9.008, 0.955, 6.19], [3.471, 5.276, 3.169], [0.352, 3.102, 9.514], [4.237, 4.924, 5.644], [5.669, 1.829, 2.908], [3.739, 2.464, 5.696], [6.146, 4.714, 3.378], [3.952, 7.926, 8.236], [7.982, 10.351, 10.105], [0.296, 3.303, 1.487], [1.116, 9.828, 6.704], [1.056, 5.254, 3.928], [7.283, 2.383, 5.002], [3.947, 10.413, 2.613], [8.224, 1.128, 2.82], [2.469, 7.593, 5.352], [4.262, 9.369, 4.858], [6.52, 8.587, 0.744], [0.995, 8.701, 0.141], [1.171, 0.297, 9.556], [10.167, 0.153, 4.059], [4.437, 5.231, 8.222], [6.603, 4.351, 6.799], [3.501, 10.118, 7.159], [0.99, 0.533, 1.725], [9.433, 6.958, 2.833], [2.288, 0.312, 4.818], [7.41, 9.151, 6.632], [9.22, 3.631, 3.332], [8.2, 8.942, 4.321], [8.24, 1.877, 8.94], [0.883, 2.375, 7.022], [5.161, 3.981, 0.648], [1.232, 6.281, 1.477], [1.354, 8.732, 2.975], [9.255, 3.998, 7.087], [6.009, 9.845, 8.683], [3.298, 2.47, 3.156], [10.272, 8.182, 5.444]], "Zr": [[6.052, 5.794, 5.139], [0.617, 4.191, 7.795], [7.868, 2.56, 6.955], [2.362, 9.464, 8.736]]}}, "run_times": ["melt and quench on the learned potential PET-MAD-S 1.6 (with VASP's single points, to correct its pressure), 6 runs (99 to 102 atoms): 5,128 to 9,338 s each on 4 vCPUs (AMD EPYC, Intel Xeon).", "r²SCAN+rVV10 relaxation in VASP, 6 runs (99 to 102 atoms): 317 to 631 s each on 16 vCPUs (AMD EPYC, Intel Xeon).", "r²SCAN response to a field in VASP, 4 runs (99 to 102 atoms): 836 to 2,712 s each on 16 vCPUs (AMD EPYC, Intel Xeon).", "r²SCAN+rVV10 force constants in VASP, 4 runs (99 to 102 atoms): 534 to 753 s each on 16 vCPUs (AMD EPYC, Intel Xeon).", "r²SCAN+rVV10 elastic constants in VASP, 6 runs (99 to 102 atoms): 989 to 1,462 s each on 16 vCPUs (AMD EPYC).", "HSE06 levels in VASP, 4 runs (99 to 102 atoms): 251 to 287 s each on 16 vCPUs (AMD EPYC, Intel Xeon).", "r²SCAN optical spectrum in VASP, 4 runs (99 to 102 atoms): 647 to 1,034 s each on 16 vCPUs (AMD EPYC)."]}